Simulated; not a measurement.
{"formula": "HfZr3Sn2C2", "space_group": "P3m1", "property": "optical response and colour of a metal", "method": {"name": "r²SCAN", "program": "dft", "known_error": "In our tests on 21 metals, its reflectance near 633 nm missed the measured one by 4 percentage points in the median, but by 19 to 28 in copper, TiN and AuAl₂, and in an earlier test by 38 in VN."}, "notes": ["The spectrum is that of independent particles, without local fields or spin–orbit coupling. The free electrons' damping isn't calculated, but taken as 0.1 eV. The transitions between bands are smeared by 0.1 eV, and their lifetimes, which would smooth peaks and dips, are left out.", "A reflectance is a flat surface's at normal incidence, and the colour is that of its mirror reflection in daylight. They and ε are means over polarisations. The film is free-standing and has that mean ε, and the sunlight is AM1.5G. The sphere is far smaller than the wavelength, and a value for a range is a mean over photon energy.", "The lowest plasmon is taken as the first energy at which ε₁ rises through zero with an ε₂ under 2, or under 5 if that zero is sharp. The strongest peak of energy loss can lie far higher. Over 8 eV ε₁ often grazes zero, so the plasmon can be many eV wide, and another zero could have counted. Its energy hasn't been tested against measurement."], "structure": {"cell": {"a": 3.363, "c": 14.611}, "sites": [["Hf", "1a", 0, 0, 0], ["Zr", "1a", 0, 0, 0.3286], ["Zr", "1b", "1/3", "2/3", 0.5], ["Zr", "1b", "1/3", "2/3", 0.831], ["Sn", "1a", 0, 0, 0.6657], ["Sn", "1b", "1/3", "2/3", 0.1632], ["C", "1c", "2/3", "1/3", 0.4141], ["C", "1c", "2/3", "1/3", 0.9188]], "relaxed_in": "r²SCAN", "starting_structure": "a calculated one from the Open Quantum Materials Database"}, "values": {"unscreened_plasma_energy_of_free_electrons_eV": 4.82, "least_unscreened_plasma_energy_over_polarisations_eV": 3.22, "polarisation_of_plasmon_and_onset": "across c", "lowest_plasmon_eV": 16.95, "interband_onset_eV": null, "reflectance_percent": {"450 nm": 49, "550 nm": 47, "633 nm": 47, "650 nm": 47}, "permittivity_at_633_nm": {"ε1": 3.9, "ε2": 16}, "interband_ε2": {"0.5 eV": 23, "0.75 eV": 28, "1 eV": 23, "1.25 eV": 18, "1.5 eV": 17, "2 eV": 16, "3 eV": 15, "5 eV": 11}, "colour_CIELAB": {"L*": 75, "a*": 0, "b*": -2, "C*": 2}, "sunlight_absorbed_by_an_opaque_piece_percent": 46, "daylight_through_a_10_nm_film_percent": 27, "width_of_hyperbolic_range_eV": 0.0, "absorption_of_a_small_sphere_in_water_um2_per_um3": {"400 to 700 nm": 14, "700 to 1350 nm": 6.7}, "mean_interband_ε2_from_800_to_2500_nm": 22}, "ground_state": {"method": "r²SCAN", "program": "dft", "energy_above_hull_meV_per_atom": 4, "magnetic_order": "none"}, "notes_on_the_results": {"notes": ["The free electrons' plasma energy is 4.82 eV (5.4 across c and 3.2 along c). The plasmon is given for light polarised across c, where the crystal conducts best. That polarisation's ε₁ first rises through zero at 1.49 eV, but with an ε₂ of 21 that is too damped to count as a plasmon. The lowest zero that is sharp, or has little loss, is the plasmon at 16.95 eV.", "For light polarised across c, the ε₂ of the transitions between bands is already over 1 at 0.3 eV, the lowest energy that is looked at, so no onset is given. A clear window, in which it stays under 1 just above the plasmon, is looked for only where the plasmon lies under 5 eV.", "At 633 nm, by axis, ε is 1.5 + 18i across c and 8.8 + 12i along c. Depending on the polarisation, it reflects 51% across c and 39% along c, a contrast of 12 points.", "The absorption of a small sphere of it in water has no strong, clear peak between 0.5 and 5 eV, but rises to 51 μm² per μm³ by 5 eV. The sphere's plasmon needs ε₁ near −3.5 and a small ε₂.", "From 2.84 eV to 4.92 eV, ε₁ is negative for one polarisation and positive for another, and that is the widest of several such stretches. But to count as hyperbolic it has to be larger in size than ε₂ in both, and no such range is 0.05 eV wide. Within that stretch it comes nearest at 4.24 eV, where ε is −1.8 + 10i across c and 6.6 + 13i along c."]}, "run_times": {"this_property": ["r²SCAN single point with independent-particle optics (8 atoms, 441 k-points, 114 bands, k·p interpolation between the k-points): 79 s on 4 vCPUs (AMD EPYC)."]}}